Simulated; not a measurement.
{"formula": "Sc2MgPt4Ga", "space_group": "R-3m", "property": "optical response and colour of a metal", "method": {"name": "r²SCAN", "program": "dft", "known_error": "In our tests on 21 metals, its reflectance near 633 nm missed the measured one by 4 percentage points in the median, but by 19 to 28 in copper, TiN and AuAl₂, and in an earlier test by 38 in VN."}, "notes": ["The spectrum is that of independent particles, without local fields or spin–orbit coupling. The free electrons' damping isn't calculated, but taken as 0.1 eV. The transitions between bands are smeared by 0.1 eV, and their lifetimes, which would smooth peaks and dips, are left out.", "A reflectance is a flat surface's at normal incidence, and the colour is that of its mirror reflection in daylight. They and ε are means over polarisations. The film is free-standing and has that mean ε, and the sunlight is AM1.5G. The sphere is far smaller than the wavelength, and a value for a range is a mean over photon energy. The dip is the lowest clear local minimum from 390 to 750 nm, and its place is only rough.", "The lowest plasmon is taken as the first energy at which ε₁ rises through zero with an ε₂ under 2, or under 5 if that zero is sharp. The strongest peak of energy loss can lie far higher. Over 8 eV ε₁ often grazes zero, so the plasmon can be many eV wide, and another zero could have counted. Its energy hasn't been tested against measurement."], "values": {"unscreened_plasma_energy_of_free_electrons_eV": 6.11, "polarisation_of_plasmon_and_onset": "none, as they are those of the mean ε", "lowest_plasmon_eV": 12.36, "interband_onset_eV": null, "reflectance_percent": {"450 nm": 32, "550 nm": 51, "633 nm": 76, "650 nm": 78}, "permittivity_at_633_nm": {"ε1": -9.2, "ε2": 5.0}, "dip_in_reflectance": {"wavelength_nm": 400, "reflectance_percent": 30}, "interband_ε2": {"0.5 eV": 104, "0.75 eV": 81, "1 eV": 31, "1.25 eV": 12, "1.5 eV": 8.3, "2 eV": 4.5, "3 eV": 6.6, "5 eV": 10}, "plasmonic_quality_−ε1/ε2_at_633_nm": 1.8, "colour_CIELAB": {"L*": 78, "a*": 12, "b*": 25, "C*": 28}, "sunlight_absorbed_by_an_opaque_piece_percent": 29, "daylight_through_a_10_nm_film_percent": 56, "width_of_hyperbolic_range_eV": 0.0, "absorption_of_a_small_sphere_in_water_um2_per_um3": {"400 to 700 nm": 31, "700 to 1350 nm": 2.3}, "mean_interband_ε2_from_800_to_2500_nm": 42}, "structure": {"cell": {"a": 4.524, "c": 22.153}, "sites": [["Sc", "6c", 0, 0, 0.2495], ["Mg", "3a", 0, 0, 0], ["Pt", "6c", 0, 0, 0.1259], ["Pt", "6c", 0, 0, 0.3766], ["Ga", "3b", 0, 0, 0.5]], "relaxed_in": "r²SCAN", "starting_structure": "a calculated one from the Alexandria database"}, "ground_state": {"method": "r²SCAN", "program": "dft", "energy_above_hull_meV_per_atom": 57, "magnetic_order": "none"}, "notes_on_the_results": {"notes": ["The mean ε₁ first rises through zero at 2.58 eV, but with an ε₂ of 6.0 that is too damped to count as a plasmon. The lowest zero that is sharp, or has little loss, is the plasmon at 12.36 eV.", "Up to 8 eV, the mean ε₂ of the transitions between bands has a local peak of 12 at 5.2 eV. It is already over 1 at 0.3 eV, the lowest energy that is looked at, so no onset is given. A clear window, in which it stays under 1 just above the plasmon, is looked for only where the plasmon lies under 5 eV.", "Between 0.5 and 5 eV, a small sphere of it in water absorbs with its most prominent peak at 2.26 eV, where its cross-section for each volume is 46 μm² per μm³ and ε is −3.2 + 5.0i for the polarisation that absorbs most. The sphere's plasmon needs ε₁ near −3.5 and a small ε₂."]}, "run_times": {"this_property": ["r²SCAN single point with independent-particle optics (8 atoms, 500 k-points, 130 bands, k·p interpolation between the k-points): 1.9 min on 4 vCPUs (Intel Xeon)."]}}